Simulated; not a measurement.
{"what": "Modifying a surface, as before an etch: added N, on bare InP(110)", "coverage": "2 N atoms in the cell, which is 1.4 per nm², or 1/3 for each (1×1) cell of the unreconstructed face", "series": "The coverage changes, through 2, 4, 6, 12, 18 and 24 in the cell.", "method": "Plane-wave PAW DFT in our DFT code, with a smooth cutoff centred on 570 eV, a Γ-centred 3×3 mesh, a dipole correction, and Gaussian smearing of 0.02 eV, extrapolated to zero. Slabs and gases were relaxed in r²SCAN+rVV10. RPBE, rev-vdW-DF2 and HSE06 are single points on the r²SCAN+rVV10 structures and lattice, and of those only rev-vdW-DF2 has dispersion. The cell keeps the untreated lattice, so a modified layer can be strained. Energies have no zero-point, thermal or spin–orbit terms, and none is a barrier. Each slab's energy had a search for lower electronic states, spin-polarised ones included (a lighter one in HSE06). Each gas is the lowest of a few shapes, in each functional's own lowest spin, which needn't be the measured ground state.", "starting_surface": "In₃₀P₃₀, over 147.0 Å². The slab was cut from the bulk crystal, with 5 atomic layers and a bare, relaxed back. The lowest 2 are held.", "search": "Basin hopping with short anneals, on the learned potentials PET-MAD-XS and PET-MAD-S (1.6), which have no spin, tried 4,456 structures, with the added atoms on the surface, in its bonds and beneath it. The surface's own atoms could move, but none was added or lost. A structure didn't count if a molecule had come off, if two like added atoms had bonded, if one lay among the held atoms, or if it stood over 6 Å above the starting top. DFT calculated 16 of them and relaxed 13, with PET-MAD-S choosing the optimiser's steps. The lowest in this cell needn't be the real surface's form, nor one that it can reach.", "known_errors": "This kind's check against measurements passed for structures, and missed for energies and levels. In r²SCAN+rVV10, 25 bond lengths of adatoms on metals, Si and Ge were off by a mean 1.3% (0.03 Å), and the commonest site was right in all 30 layers, though for I on Ni(100) the lowest structure was a rebuilt one, and not the measured overlayer. It overbound H, O, Cl and I on metals by a mean 12% of the bond to the free atom (0.41 eV in 14 cases, against a mark of 8%), and by 28% in the four with a halogen. On those 14, rev-vdW-DF2 erred by 12% and RPBE by 5%. They take the lowest calculated coverage, which can be below the measured one. In r²SCAN+rVV10, eight changes of a work function, ionisation energy or electron affinity were off by a mean 38% (0.51 eV, against a mark of 25%), and 11 of 12 measured signs were right. The largest error was 87% (2.6 eV), for O on diamond, where the search found a rebuilt layer that the real surface needn't have. No binding energy was checked on a semiconductor. Against nine measured enthalpies of reactions among main-group gases, the bare electronic energies were off by a mean 2% (0.16 eV) in r²SCAN+rVV10, 8% in RPBE, 5% in rev-vdW-DF2 and 2% in HSE06. Against four of tungsten's fluorides, which also lack spin–orbit coupling, r²SCAN+rVV10 overbound by a mean 7% (0.9 eV). Removal energies haven't been checked against measurements, and aren't etch rates. They can jump by several eV between coverages, with how well the hole heals. Of about 1,600 whose remaining atoms another calculation also reached, a fifth were over 10% lower with the rest in its lowest known form. RPBE's removal energies can be far below the others'. In one test each on Si, TiN and HfO₂, relaxing the slabs in RPBE at its own volume raised them by 1, 5 and 19% (up to 0.65 eV), which closed under a fifth of that difference. A second search, twice as hard and from another seed, ended over 0.05 eV a cell above or below the first in 3 of 78 plain overlayers, and in 33 of 76 rebuilt layers. Those 33 differed by a median 3% of the mean reaction energy (0.04 eV), and four by over 10%. On the same structures and one k-point, VASP differed from our DFT code by a mean 0.7% in both 173 reaction energies (0.01 eV) and 100 removal energies (0.03 eV). Lower structures can still have been missed. A rebuilt layer's shift of levels depends on the structure that its search ended in, which all the methods share. In 76 such layers a second search moved it by a mean 22% (0.24 eV) in r²SCAN+rVV10, and by up to 2 eV, with a change of sign. It moved 78 plain overlayers' shifts by a mean 4%, and seven of those by 0.05 to 0.5 eV.", "lowest_structure_in_r²SCAN+rVV10": "Back bonds broken in the cell: 3. Added atoms that lie beneath a neighbour: 1. Atoms other than H, N, O, S and halogens that lie over 1.2 Å from the starting places that they best match: 1 P (up to 1.3 Å).", "reaction_energies_eV (negative is downhill)": [{"reaction": "1/2 N₂(g) → N(surface)", "mean_from_the_starting_surface": {"r²SCAN+rVV10": 0.6, "RPBE": 0.97, "rev-vdW-DF2": 0.69, "HSE06": 0.84}, "methods_on_its_sign": "they agree"}, {"reaction": "N(g) → N(surface)", "mean_from_the_starting_surface": {"r²SCAN+rVV10": -4.19, "RPBE": -4.08, "rev-vdW-DF2": -4.47, "HSE06": -4.06}, "methods_on_its_sign": "they agree"}, {"reaction": "NH₃(g) → N(surface) + 3/2 H₂(g)", "mean_from_the_starting_surface": {"r²SCAN+rVV10": 1.6, "RPBE": 1.78, "rev-vdW-DF2": 1.53, "HSE06": 1.95}, "methods_on_its_sign": "they agree"}], "taking_off_an_atom": {"about": "The energy to take one atom of the surface into the gas, alone or with ligands from within 5 Å. PET-MAD-S ranked up to 12 unlike atoms that have enough within that reach, mostly with only their own and the nearest others, and DFT relaxed what the easiest of those left behind. That had no further search, so each value is an upper bound on its reaction's energy in this cell. A lone atom was taken from a modified site. Bonds and moves are net changes, since a like atom can drop into the hole. Only these products were tried.", "from_this_surface": [{"leaves_as": "In(g)", "its_unpaired_electrons_in_r²SCAN+rVV10": 1, "energy_eV": {"r²SCAN+rVV10": 3.04, "RPBE": 2.12, "rev-vdW-DF2": 2.44, "HSE06": 2.76}, "methods_on_the_sign": "they agree", "bonds_cut": {"In–P": 2, "In–N": 1}, "net_bonds_gained_by_the_rest": {"P–P": 1, "P–N": 1}, "atoms_tried": 3, "largest_move_of_the_rest_Å": 2.53}], "from_the_starting_surface": [{"leaves_as": "In(g)", "its_unpaired_electrons_in_r²SCAN+rVV10": 1, "energy_eV": {"r²SCAN+rVV10": 5.54, "RPBE": 4.17, "rev-vdW-DF2": 4.62, "HSE06": 5.3}, "methods_on_the_sign": "they agree", "bonds_cut": {"In–P": 3}, "net_bonds_gained_by_the_rest": {"P–P": 2, "In–P": -2}, "atoms_tried": 2, "largest_move_of_the_rest_Å": 1.55, "with_the_rest_in_its_lowest_known_form": {"about": "Another calculation reached a lower structure of the remaining atoms, by taking InO off the surface with added O (1 in the cell). Getting there from this one may take several hops, which weren't calculated.", "energy_eV": {"r²SCAN+rVV10": 5.02, "RPBE": 3.9, "rev-vdW-DF2": 4.41, "HSE06": 4.75}}}]}, "the_modified_layer": {"about": "All in r²SCAN+rVV10, as means over each group. For the surface's own atoms, two numbers are the values before and after the modification. Bonds are judged by distance. A back bond joins two of the starting surface's atoms, other than H and terminal groups, and counts as broken once it's 25% longer or another atom has gone into it. ICOHP (more negative for a stronger covalent bond, and not a bond energy) and the bond order ICOBI come from our DFT code's own, still provisional projection, and compare only between bonds of the same elements. Bader's charges are left out where their basins are in doubt. Löwdin's depend on the projection, and show only trends.", "added_atoms": [{"atoms": "1 N, bonded to 2 In and 1 P, with at least one of those over 0.6 Å above it", "height_over_those_Å": 0.04, "Bader_charge_e": -1.81, "Löwdin_charge_e": -0.89, "N–In": {"length_Å": 2.198, "range_Å": [2.12, 2.28], "ICOHP_eV": -3.87, "ICOBI": 0.59}, "N–P": {"length_Å": 1.617, "ICOHP_eV": -10.44, "ICOBI": 1.18}}, {"atoms": "1 N, bonded to 1 In and 1 P", "height_over_those_Å": 1.0, "Bader_charge_e": -1.74, "Löwdin_charge_e": -0.8, "N–In": {"length_Å": 2.06, "ICOHP_eV": -5.29, "ICOBI": 0.77}, "N–P": {"length_Å": 1.545, "ICOHP_eV": -13.12, "ICOBI": 1.63}}], "lowest_and_highest_added_atom_over_the_starting_top_Å": [-0.72, 1.14], "mean_distance_to_the_nearest_like_added_atom_Å": {"N": 2.82}, "the_surface's_atoms": [{"atoms": "3 In, bonded to 1 N of the added atoms", "rise_Å": 0.09, "Bader_charge_e": [0.89, 1.12], "change_of_Löwdin_charge_e": 0.15, "back_bonds_an_atom": {"before": 3.3, "kept": 2.3, "broken": 1.0}, "kept_back_bonds": {"to": "P", "length_Å": [2.535, 2.517], "ICOHP_eV": [-4.61, -4.75], "ICOBI": [0.826, 0.829]}}, {"atoms": "1 P, bonded to 2 N of the added atoms", "rise_Å": 0.64, "Bader_charge_e": [-0.82, 1.94], "change_of_Löwdin_charge_e": 1.39, "back_bonds_an_atom": {"before": 3.0, "kept": 0.0, "broken": 3.0}}], "broken_back_bonds_in_the_cell": 3}, "levels_eV": {"about": "The edges are the highest filled and lowest empty levels on the mesh, from the vacuum over the top face. The whole slab's are often states of its untreated back, so the upper half's take only levels with a third or more of their weight above about the starting slab's middle, and can jump by 1 eV or more as a level crosses that share. They are a thin slab's, which may be surface states, and aren't the bulk's ionisation energy or electron affinity.", "edges": {"r²SCAN+rVV10": {"before": {"whole_slab": [-5.41, -4.01], "upper_half": [-5.41, -4.01]}, "after": {"whole_slab": [-5.73, -4.23], "upper_half": [-5.73, -4.23]}}, "HSE06": {"before": {"whole_slab": [-5.6, -3.83], "upper_half": [-5.6, -3.83]}, "after": {"whole_slab": [-5.94, -4.07], "upper_half": [-5.94, -4.07]}}}, "rise_of_the_vacuum_level_over_the_held_atoms'_potential": {"r²SCAN+rVV10": 0.3, "RPBE": 0.29, "rev-vdW-DF2": 0.29, "HSE06": 0.32}}, "other_structures": {"others_that_r²SCAN+rVV10_relaxed_to_within_0.01_to_0.2_eV_a_cell": 4, "some_with_other_sites_or_bonds (which needn't be the next lowest)": [{"r²SCAN+rVV10_energy_above_this_one_eV_a_cell": 0.31, "added_atoms": "1 N bonded to 1 In and 1 P; 1 N bonded to 2 P. Broken bonds of the surface's own: 2."}]}, "structure": {"about": "Relaxed in r²SCAN+rVV10, in Cartesian Å, and without its 36 deepest atoms.", "cell": [[12.486, 0.0, 0.0], [0.0, 11.772, 0.0], [0.0, 0.0, 28.0]], "added": ["N 9.30 5.84 11.92", "N 10.80 7.34 10.06"], "others": ["P 10.62 6.48 11.41", "P 10.41 1.65 10.81", "P 2.16 7.67 10.80", "P 6.12 7.66 10.79", "P 2.08 1.66 10.77", "P 6.25 1.68 10.76", "In 7.90 6.01 10.42", "In 8.33 0.42 10.14", "In 12.48 0.42 10.12", "In 4.17 0.43 10.12", "In 0.30 6.23 10.12", "In 4.14 6.34 10.10", "In 10.38 2.97 8.62", "In 10.40 8.75 8.53", "In 2.09 2.90 8.52", "In 2.09 8.86 8.52", "P 8.34 10.25 8.52", "In 6.23 8.81 8.52", "In 6.25 2.92 8.51", "P 8.29 4.44 8.48", "P 12.46 10.28 8.48", "P 4.16 4.41 8.47", "P 4.18 10.32 8.45", "P 0.02 4.39 8.44"]}, "run_times": ["r²SCAN+rVV10 relaxation of the starting surface in our DFT code, with other functionals' single points (60 atoms): 1,436 s on 16 vCPUs (AMD EPYC 9755).", "r²SCAN+rVV10 relaxations of a gas in our DFT code, with other functionals' single points, 5 runs (1 to 4 atoms): 29 to 690 s each on 8 vCPUs (AMD EPYC, Intel Xeon).", "relaxations with the treatment undone, on the learned potential PET-MAD-S (1.6): 20 s on 16 vCPUs (AMD EPYC 9755).", "r²SCAN+rVV10 relaxations of the surfaces that products leave behind, in our DFT code, with other functionals' single points, 2 runs (59 to 61 atoms): 3,237 to 3,367 s each on 16 vCPUs (AMD EPYC, Intel Xeon).", "HSE06 single points in our DFT code, from r²SCAN+rVV10's states (59 atoms): 3,872 s on 32 vCPUs (AMD EPYC 9755).", "basin hopping on the learned potentials PET-MAD-XS and PET-MAD-S (1.6), 2 runs (62 atoms): 545 to 666 s each on 16 vCPUs (AMD EPYC, Intel Xeon).", "r²SCAN+rVV10 relaxations of a coverage's candidates in our DFT code, with other functionals' single points (62 atoms): 5,135 s on 16 vCPUs (Intel Xeon).", "HSE06 single points in our DFT code, from r²SCAN+rVV10's states (62 atoms): 75 s on one H100."]}